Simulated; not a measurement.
{"reaction": "Pd(PMe3)4 → Pd(PMe3)3 + PMe3", "what": "Loss of PMe3 from tetrakis(trimethylphosphine)palladium as a neutral molecule, in the gas", "ligands": {"PMe3": "trimethylphosphine"}, "about": "Each species is calculated as one uncharged molecule in vacuum, in its lowest form found, whatever its form in a real solid, liquid or vapour. Molecules are chosen to fill series, and some have never been made.", "series": ["Loss of PMe3 from M(PMe3)4 as a neutral molecule, in the gas", "Loss of L from PdL4 as a neutral molecule, in the gas", "Loss of PMe3 from Pd(PMe3)ₙ as a neutral molecule, in the gas"], "method": {"program": "The DFT code, in Gaussian basis sets, with all electrons and scalar relativity (X2C).", "structures": "Shapes, conformers and spins were searched with the learned potential OrbMol-v2. The lowest few of each spin were then relaxed in PBE0-D3(BJ), which also gave the harmonic vibrations. That used x2c-TZVPPall on C and H, and the energies' basis on other atoms.", "energies": "Single points on those structures, each with a search for lower electronic states, in x2c-TZVPPall (quadruple zeta from K on) with added diffuse functions, and with no counterpoise correction. Open shells are unrestricted, and so is a singlet where that lowers it. Each species has the spin that is lowest in ωB97M-V, which is the main method. ωB97M(2) is a double hybrid.", "thermal_terms": "An ideal gas at 1 bar, of rigid rotors with PBE0-D3(BJ)'s unscaled harmonic vibrations. The entropy of modes under about 100 cm⁻¹ is damped by Grimme's formula. Only one conformer counts, so entropies and free energies of floppy molecules are rough. All the methods share these terms, and the spin–orbit shift.", "charges_and_bond_orders": "Intrinsic charges and spin populations come from the DFT code's own form of intrinsic atomic orbitals, and bond orders are Wiberg–Mayer indices in similar orbitals.", "spin_orbit_coupling": "Its shift is that of self-consistent two-component PBE0, in a triple-zeta basis with spin–orbit core potentials on heavy atoms. A light degenerate radical has its first-order lowering instead, and a free F, Cl or Br atom has its hydride's shift plus that lowering (an atom's from the DFT code's built-in PBE atom)."}, "check_against_measurements": "This reaction counts as unchecked, as the check had too few cases like it. On 25 measured binding enthalpies of neutral ligands (mostly CO on transition metals, and amines and ethers on group 13), ωB97M-V is off by a mean of 13 kJ/mol (12%), and misses the marks that were set beforehand.", "check_of_the_search": "Of 139 random reactions that were searched again, with 2.5 times the effort and other random starts, 0 of 263 species and 2 of 32 saddles came out over 4 kJ/mol lower. The largest fall in a barrier was 41 kJ/mol (13%). The reaction enthalpies moved by a mean of 0.1 kJ/mol (0.04%). That leaves out 1 whose repeat hadn't ended.", "products_less_reactants": {"enthalpy_at_298_K_kJ_per_mol": {"ωB97M-V": 82.0, "PBE0-D3(BJ)": 91.5, "r²SCAN-D4": 86.1, "ωB97M(2)": 94.8}, "agreement": "The 4 values agree on its sign. They span 13 kJ/mol, or 16% of ωB97M-V's.", "its_parts_kJ_per_mol": {"ωB97M-V electronic energy": 86.3, "spin–orbit shift": 0.2, "PBE0-D3(BJ) zero-point energy": -3.7, "heating to 298 K": -0.8}, "PBE0-D3(BJ)_entropy_at_298_K_J_per_mol_K": 211, "ωB97M-V_Gibbs_energy_at_1_bar_kJ_per_mol": {"298 K": 19, "500 K": -26, "700 K": -70}, "D3(BJ)_dispersion's_part_of_PBE0's_value_kJ_per_mol": 46.1}, "the_broken_bond_in_PBE0-D3(BJ)": {"ligand": "PMe3", "distances_Å": {"Pd–P": 2.307}, "bond_order": 0.41, "relaxed_force_constant_N_per_m": 122, "ligand's_intrinsic_charge_e": -0.01, "ligand's_Bader_charge_e": 0.09, "electronic_energy_to_part_the_unrelaxed_fragments_kJ_per_mol": 139, "their_relaxation_afterwards_kJ_per_mol": {"the rest": -44, "the ligand": 0}}, "ceilings_on_the_rate": {"method": "A rough ceiling, as no path was searched: the equilibrium constant, times the rate at which the two products would rejoin if every collision of hard spheres 5 Å across did so, and at most kT/h. A barrier to rejoining, a change of spin or the need to line up makes the real rate lower, perhaps by powers of ten. It's the forward rate alone, in the high-pressure limit, so a small molecule at a reactor's pressure can be far slower, and a surface far faster. The rates aren't checked against measurements, and an error of 10 kJ/mol changes one 8-fold at 300 °C. The methods share their entropies, whose error can be tenfold too, and isn't in the spread.", "200 °C": {"log10_of_the_rate_per_s": {"ωB97M-V": 11.9, "PBE0-D3(BJ)": 10.8, "r²SCAN-D4": 11.4, "ωB97M(2)": 10.5}, "spread_across_methods_in_powers_of_ten": 1.4, "in_ωB97M-V": {"set_by": "the products' parting", "ΔH_kJ_per_mol": 79, "log10_of_the_prefactor_of_exp(−ΔH/RT)_per_s": 20.6}}, "300 °C": {"log10_of_the_rate_per_s": {"ωB97M-V": 13.1, "PBE0-D3(BJ)": 12.6, "r²SCAN-D4": 13.1, "ωB97M(2)": 12.3}, "spread_across_methods_in_powers_of_ten": 0.8, "at the cap that kT/h sets": ["ωB97M-V", "r²SCAN-D4"]}, "400 °C": "In every method it's at the cap that kT/h sets, 10^13.1 per s, so the energies don't limit it."}, "species": [{"species": "Pd(PMe3)4", "name": "tetrakis(trimethylphosphine)palladium", "formula": "C12H36P4Pd", "spin": "singlet", "starts_relaxed": {"by the learned potential": 32, "by DFT, until clearly higher": 2}, "in_PBE0-D3(BJ)": {"bonds_to_the_centre": [{"ligand": "PMe3", "count": 4, "distances_Å": {"Pd–P": 2.307}, "bond_order": 0.41, "relaxed_force_constant_N_per_m": 122, "ligand's_intrinsic_charge_e": -0.01}], "angles_degrees": {"P–Pd–P": [109, 110]}, "centre's_charge_e": {"intrinsic": 0.05, "Bader": -0.35}, "dipole_moment_D": 0.0, "highest_filled_level_eV": -4.55, "orbital_gap_eV": 4.22, "zero_point_energy_kJ_per_mol": 1195.5, "entropy_at_298_K_J_per_mol_K": 802, "strongest_harmonic_infrared_bands_[cm⁻¹,km/mol]": [[326, 114], [670, 112], [946, 743], [3030, 536], [3121, 334]], "atoms_Å": "Pd 0.000 0.000 0.000; C -3.166 0.369 -1.599; P -1.573 -0.546 -1.596; C -2.217 -2.265 -1.632; C -1.119 -0.360 -3.366; H -2.965 1.432 -1.736; H -3.647 0.244 -0.628; H -3.845 0.028 -2.386; H -1.381 -2.954 -1.766; H -2.682 -2.491 -0.672; H -2.947 -2.424 -2.431; H -1.936 -0.633 -4.040; H -0.830 0.676 -3.550; H -0.254 -0.989 -3.579; C -1.177 3.167 1.135; P 0.137 2.294 0.194; C 0.123 3.303 -1.340; C 1.616 3.014 1.011; H -1.196 2.785 2.157; H -2.144 2.946 0.681; H -1.028 4.250 1.160; H 0.954 2.992 -1.975; H 0.202 4.375 -1.140; H -0.802 3.108 -1.886; H 1.578 4.106 1.064; H 2.508 2.713 0.459; H 1.697 2.606 2.020; C 3.372 -0.970 0.636; P 2.051 -0.843 -0.633; C 2.119 -2.550 -1.306; C 2.984 0.034 -1.949; H 3.557 0.020 1.055; H 4.306 -1.371 0.231; H 3.028 -1.614 1.446; H 1.711 -3.240 -0.566; H 3.136 -2.859 -1.567; H 1.489 -2.607 -2.196; H 3.935 -0.451 -2.185; H 2.369 0.079 -2.849; H 3.175 1.059 -1.627; C 0.174 -0.249 3.552; P -0.613 -0.908 2.030; C -2.376 -0.797 2.533; C -0.337 -2.703 2.303; H -0.038 0.818 3.630; H 1.256 -0.367 3.471; H -0.178 -0.751 4.458; H -2.673 0.253 2.552; H -2.992 -1.302 1.786; H -2.562 -1.244 3.513; H -0.869 -3.264 1.534; H -0.673 -3.034 3.290; H 0.727 -2.919 2.196"}}, {"species": "Pd(PMe3)3", "name": "tris(trimethylphosphine)palladium", "formula": "C9H27P3Pd", "spin": "singlet", "starts_relaxed": {"by the learned potential": 32, "by DFT, until clearly higher": 2}, "in_PBE0-D3(BJ)": {"bonds_to_the_centre": [{"ligand": "PMe3", "count": 3, "distances_Å": {"Pd–P": 2.288}, "bond_order": 0.46, "relaxed_force_constant_N_per_m": 131, "ligand's_intrinsic_charge_e": 0.04}], "angles_degrees": {"P–Pd–P": [117, 121, 123]}, "centre's_charge_e": {"intrinsic": -0.12, "Bader": -0.32}, "dipole_moment_D": 0.21, "highest_filled_level_eV": -4.63, "orbital_gap_eV": 4.27, "zero_point_energy_kJ_per_mol": 896.4, "entropy_at_298_K_J_per_mol_K": 698, "strongest_harmonic_infrared_bands_[cm⁻¹,km/mol]": [[327, 116], [670, 100], [949, 597], [3032, 348], [3124, 213]], "atoms_Å": "Pd 0.000 0.000 0.000; C -1.913 2.596 1.484; P -0.262 1.799 1.388; C 0.111 1.673 3.183; C 0.771 3.252 0.959; H -2.212 2.914 0.484; H -1.917 3.460 2.154; H -2.645 1.868 1.836; H 1.145 1.348 3.306; H -0.036 2.621 3.709; H -0.533 0.913 3.628; H 0.600 4.088 1.643; H 0.542 3.566 -0.060; H 1.823 2.969 0.994; C -0.541 -1.043 -3.404; P -0.954 0.154 -2.073; C -2.783 0.030 -2.104; C -0.723 1.720 -3.002; H -1.084 -0.842 -4.332; H -0.780 -2.051 -3.059; H 0.531 -1.004 -3.599; H -3.181 0.130 -3.118; H -3.206 0.811 -1.472; H -3.087 -0.934 -1.694; H -1.107 2.547 -2.404; H 0.342 1.890 -3.164; H -1.233 1.705 -3.969; C 2.275 -1.849 2.076; P 1.149 -1.878 0.624; C 2.262 -2.676 -0.598; C 0.095 -3.307 1.079; H 2.736 -2.823 2.268; H 3.059 -1.110 1.904; H 1.710 -1.537 2.955; H 3.040 -1.969 -0.892; H 2.732 -3.580 -0.201; H 1.686 -2.928 -1.489; H -0.552 -3.028 1.912; H -0.541 -3.568 0.232; H 0.692 -4.178 1.364"}}, {"species": "PMe3", "name": "trimethylphosphine", "formula": "C3H9P", "smiles": "CP(C)C", "spin": "singlet"}], "run_times": ["search over shapes, conformers and spins, with the learned potential OrbMol-v2, 3 runs (13 to 53 atoms): 17 to 454 s each on 4 vCPUs (AMD EPYC).", "PBE0-D3(BJ) relaxations and vibrations, in the DFT code (53 atoms): 971 s on 32 vCPUs (AMD EPYC).", "single points in four functionals, with PBE0's charges and bond orders, in the DFT code (53 atoms): 344 s on 32 vCPUs (AMD EPYC).", "PBE0-D3(BJ) relaxations and vibrations, in the DFT code (40 atoms): 764 s on 16 vCPUs (AMD EPYC).", "single points in four functionals, with PBE0's charges and bond orders, in the DFT code (40 atoms): 359 s on 16 vCPUs (AMD EPYC).", "PBE0-D3(BJ) relaxations and vibrations, in the DFT code (13 atoms): 23 s on 4 vCPUs (AMD EPYC).", "single points in four functionals, with PBE0's charges and bond orders, in the DFT code (13 atoms): 56 s on 4 vCPUs (AMD EPYC).", "PBE0 single points without and with spin–orbit coupling, in the DFT code, 2 runs (40 to 53 atoms): 42 to 66 s each on 16 vCPUs (AMD EPYC).", "PBE0 single points without and with spin–orbit coupling, in the DFT code (13 atoms): 5 s on 4 vCPUs (AMD EPYC).", "PBE0-D3(BJ) single points of the two unrelaxed fragments, in the DFT code (40 atoms): 34 s on 16 vCPUs (AMD EPYC)."]}